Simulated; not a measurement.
{"formula": "AgCdAlTe3", "space_group": "Cm", "property": "infrared spectrum", "method": {"name": "r²SCAN+rVV10, from the harmonic vibrations at Γ and the Born charges, with the response to a field in r²SCAN", "program": "dft", "known_error": "In our tests of r²SCAN on 200 measured infrared and Raman lines of 41 crystals, half of the frequencies were within 1.6% and nine in ten within 7%, soft ones worst, but no intensity was compared with a measurement."}, "notes": ["By symmetry, the optical modes are 10A′ + 5A″, seen in both Raman and infrared spectra.", "Only a few kinds of bond are examined in naming a mode's motion, so it may also stretch others.", "The lines are at their harmonic, transverse frequencies. Stability away from Γ wasn't calculated. Intensities are areas, averaged over directions and for a mole of the formula as it's written. A relative one has the largest as 100. Brackets give the direction of the field that is absorbed. Only the main shares of the kinetic energy are given.", "The values leave out spin–orbit coupling.", "The remaining notes are on the crystal's structure and ground state.", "r²SCAN+rVV10 puts Cu's and Ag's filled d levels too high, so such a compound's gap is typically 0.6 to 1.1 eV too narrow, and can close."], "caution": "Some of these results are doubtful; see the notes after them.", "values": {"infrared_active_lines": 15, "strongest_line_cm-1": 242, "its_intensity_km_per_mol": 324, "total_intensity_km_per_mol": 1083, "highest_polar_longitudinal_frequency_cm-1": 346, "lines": [{"frequency_cm-1": 27, "symmetry": "A″ (∥ b)", "relative_intensity": 0, "raman_active": true, "kinetic_energy": "Te 43%, Ag 34%, Cd 22%"}, {"frequency_cm-1": 52, "symmetry": "A′ (⊥ b)", "relative_intensity": 0, "raman_active": true, "kinetic_energy": "Ag 41%, Te 33%, Cd 24%"}, {"frequency_cm-1": 53, "symmetry": "A″ (∥ b)", "relative_intensity": 0, "raman_active": true, "kinetic_energy": "Te 67%, Cd 16%"}, {"frequency_cm-1": 61, "symmetry": "A′ (⊥ b)", "relative_intensity": 1, "raman_active": true, "kinetic_energy": "Te 41%, Ag 29%, Cd 26%"}, {"frequency_cm-1": 106, "symmetry": "A′ (⊥ b)", "relative_intensity": 7, "raman_active": true, "kinetic_energy": "Te 60%, Ag 22%, Cd 17%"}, {"frequency_cm-1": 116, "symmetry": "A′ (⊥ b)", "relative_intensity": 10, "raman_active": true, "kinetic_energy": "Te 39%, Ag 37%, Cd 21%"}, {"frequency_cm-1": 122, "symmetry": "A′ (⊥ b)", "relative_intensity": 6, "raman_active": true, "kinetic_energy": "Te 68%, Ag 26%"}, {"frequency_cm-1": 138, "symmetry": "A″ (∥ b)", "relative_intensity": 11, "raman_active": true, "kinetic_energy": "Te 55%, Ag 43%"}, {"frequency_cm-1": 141, "symmetry": "A′ (⊥ b)", "relative_intensity": 0, "raman_active": true, "kinetic_energy": "Te 97%"}, {"frequency_cm-1": 146, "symmetry": "A″ (∥ b)", "relative_intensity": 13, "raman_active": true, "kinetic_energy": "Te 57%, Cd 42%"}, {"frequency_cm-1": 147, "symmetry": "A′ (⊥ b)", "relative_intensity": 13, "raman_active": true, "kinetic_energy": "Te 63%, Cd 30%"}, {"frequency_cm-1": 157, "symmetry": "A′ (⊥ b)", "relative_intensity": 22, "raman_active": true, "kinetic_energy": "Te 56%, Cd 41%"}, {"frequency_cm-1": 242, "symmetry": "A″ (∥ b)", "relative_intensity": 100, "raman_active": true, "kinetic_energy": "Al 83%, Te 17%", "motion": "stretches Al–Te"}, {"frequency_cm-1": 309, "symmetry": "A′ (⊥ b)", "relative_intensity": 67, "raman_active": true, "kinetic_energy": "Al 89%", "motion": "stretches Al–Te"}, {"frequency_cm-1": 332, "symmetry": "A′ (⊥ b)", "relative_intensity": 83, "raman_active": true, "kinetic_energy": "Al 88%", "motion": "stretches Al–Te"}]}, "structure": {"cell": {"a": 14.828, "b": 4.427, "c": 6.434, "beta": 115.74}, "sites": [["Ag", "2a", 0, 0, 0], ["Cd", "2a", 0.3283, 0, 0.3257], ["Al", "2a", 0.6595, 0, 0.6421], ["Te", "2a", 0.1602, 0, 0.8833], ["Te", "2a", 0.5014, 0, 0.2558], ["Te", "2a", 0.8242, 0, 0.5899]], "relaxed_in": "r²SCAN+rVV10", "starting_structure": "a calculated one, made by putting other elements into a structure from the Materials Project or the Crystallography Open Database and relaxing it with the learned potential PET-OMat"}, "ground_state": {"method": "r²SCAN+rVV10", "program": "dft", "energy_above_hull_meV_per_atom": 20, "magnetic_order": "none"}, "notes_on_the_results": {"notes": ["The second strongest line, at 332 cm⁻¹, is 83% as strong as the strongest, so a small error could make them change places.", "The Born charges, as means over directions and each element's atoms, are 1.08 for Ag, 2.23 for Cd, 2.44 for Al and −1.91 for Te. A line's dipole needn't follow from the mean Born charges, since their principal values run from −2.59 to −1.28 for Te."]}, "run_times": {"this_property": ["r²SCAN+rVV10 finite-difference Γ-point phonons with their ground state (6 atoms, 135 k-points): 86 s on 16 vCPUs (AMD EPYC).", "r²SCAN DFPT permittivity and Born charges with their ground state (6 atoms, 135 k-points, further k-points of its own for the field's response): 39 s on 16 vCPUs (AMD EPYC).", "Together these used 33 vCPU-minutes."]}}